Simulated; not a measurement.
{"step": "CH3C(CH2)N* + O* → CH3C(CH)N* + OH*", "face": "Mo(111)", "about": "Part of a network of reactions for the thermal atomic layer deposition of Mo on itself. The slab was cut from the crystal at rev-vdW-DF2's lattice (a = 3.149 Å), and is 9.7 Å thick, with its lowest 50% of atoms held. In rev-vdW-DF2 its surface energy is 8% above that of the lowest face that was tried, (110). In rev-vdW-DF2's tests of this slab with Cl, CO and an adatom, a finer k-mesh than the energies' moved an energy of adsorption by up to 0.03 eV (1.5%), a wider cell (where the site was the same) by 0.010 eV (0.6%), and more held layers by 0.06 eV (3.7%), where the percentages are of those energies' mean size.", "method": "Plane-wave PAW DFT in our DFT code. rev-vdW-DF2 made the structures and vibrations, from starts that learned potentials proposed, and r²SCAN+rVV10, optB88-vdW and RPBE are single points on those structures. optB88-vdW is close kin to rev-vdW-DF2, so their agreement shows little, and RPBE has no dispersion, so it binds large fragments too weakly. A star marks what is adsorbed. Each fragment is alone in its cell on a clean face, where a film that grows is crowded and rough. Energies are electronic, with no zero-point energy unless they say so. The slab is Mo84, with its lowest 42 atoms held, in a cell of 1.20 nm² by 27.5 Å, with a dipole correction. Its k-mesh is 2×2 shifted for structures and 3×3 shifted for energies, which are extrapolated from a Gaussian smearing of 0.2 eV. Each energy had a search for lower electronic states. rev-vdW-DF2's also tested for a magnet, and the other methods have spin only where it found one. Wavenumbers are with the slab held still, so by the reduced mass the stretch of a bond to one of its atoms is too low, by up to about half where that atom is much the lighter. Reactants and products are each at their lowest found, and apart, from runs that aren't among those timed here. Atoms count as bonded within 1.22 times the sum of their covalent radii plus 0.1 Å, and hollows of different stacking aren't told apart.", "search": "The learned potential PET-MAD began 18 scans and 40 guesses with the bonds half made, and refined the lowest, which it also tried at 24 other places. Another learned potential climbed from 32 copies of the lowest tops. DFT tried 3 of the lowest paths, and a lower one may exist. Moves between sites and conformers are taken to be faster than the step. One calculator jumped between all these structures, which is the likely cause of any warning on its trajectory's energy.", "known_errors": ["Against 15 barriers of small molecules on Ru, Rh, Ir and NiAl, derived from measurements (three are those of functionals that match molecular beams, one of them RPBE), the mean absolute error was 0.41 eV (46% of the mean size) in rev-vdW-DF2, 0.50 (55%) in r²SCAN+rVV10, 0.35 (39%) in optB88-vdW and 0.16 (18%) in RPBE. On average rev-vdW-DF2 put the 7 from the gas 0.56 eV (77%) too low, the 5 splittings on the surface 0.29 eV (31%) too low and the 3 recombinations 0.28 eV (22%) too high. In rev-vdW-DF2, 29 differences between them of over 0.2 eV (0.87 on average) were 58% off, and 86% had the right sign. So rev-vdW-DF2 missed our pass mark (0.2 eV and 25%, with differences under 50% off and 85% right in sign). RPBE met it. Trends between faces are barely tested. No measured case had a halogen, a precursor or a large ligand, or was on Mo or a silicide.", "A random 162 steps were searched again on PET-MAD alone, about three times as hard and from another seed. In rev-vdW-DF2 its top was over 0.1 eV lower (about 14% of a typical barrier) in 24, and that much higher in 11. Only 10 of the lower ones were converged saddles that lead to the products, and those were at most 0.5 eV lower.", "As a test of the program alone, VASP made r²SCAN+rVV10 single points on the same structures for 1099 steps of smaller fragments without spin. Its barriers differed from our DFT code's by a mean 0.004 eV (0.6% of their mean size), and by at most 0.03."], "outcome": "The top is a saddle that was converged on DFT's forces, with a negative curvature along its mode. DFT relaxations from its two sides gave the structures before and after it. Those could stop at 0.05 eV/Å, so either may be a shelf and no true minimum.", "top_above_the_reactants_eV": {"rev-vdW-DF2": 0.87, "r²SCAN+rVV10": 0.91, "optB88-vdW": 0.88, "RPBE": 0.8, "range": "0.11 eV, 13% of their mean size (0.04 eV without RPBE)"}, "reaction_energy_eV": {"rev-vdW-DF2": -0.01, "r²SCAN+rVV10": -0.06, "optB88-vdW": -0.03, "RPBE": -0.22, "range": "0.21 eV, of values near zero (0.05 eV without RPBE)", "signs": "too near zero to tell"}, "rates": {"about": "By transition-state theory, at kT/h over the highest in free energy of the top and the two sides, with no tunnelling, diffusion or count of equivalent paths. Where two fragments meet, a constant is per site, and is to be multiplied by both coverages. The adsorbate's atoms vibrate harmonically on a rigid slab, with imaginary modes and those under 50 cm⁻¹ raised to that, which understates the entropy of what is loosely bound.", "°C": [200, 300, 400], "forward": {"rev-vdW-DF2_zero_point_change_to_the_top_eV": -0.1, "rev-vdW-DF2_prefactor_over_the_top_at_300_°C_per_s": "5.3e+12", "log10_rate_constant_per_s": {"rev-vdW-DF2": [4.5, 6.0, 7.0], "r²SCAN+rVV10": [4.1, 5.6, 6.7], "optB88-vdW": [4.3, 5.8, 6.9], "RPBE": [5.3, 6.6, 7.6], "range": [1.2, 1.0, 0.9], "range_without_RPBE": [0.4, 0.4, 0.3]}}, "backward": {"rev-vdW-DF2_zero_point_change_to_the_top_eV": -0.12, "rev-vdW-DF2_prefactor_over_the_top_at_300_°C_per_s": "1.5e+12", "log10_rate_constant_per_s": {"rev-vdW-DF2": [4.1, 5.5, 6.5], "r²SCAN+rVV10": [3.2, 4.7, 5.8], "optB88-vdW": [3.8, 5.2, 6.3], "RPBE": [2.7, 4.4, 5.5], "range": [1.4, 1.1, 1.0], "range_without_RPBE": [0.9, 0.8, 0.7]}}}, "in_rev-vdW-DF2": {"apart": {"CH3C(CH2)N*": "C to 2 Mo; H to 1 Mo; C to 1 Mo; N to 4 Mo", "O*": "O to 4 Mo", "CH3C(CH)N*": "C to 3 Mo; C to 1 Mo; N to 4 Mo", "OH*": "O to 2 Mo"}, "along_the_path": {"before": {"eV_against_the_top_on_the_structures_mesh": -0.61, "parting_C1–H2_Å": 1.15, "forming_H2–O10_Å": 2.85, "bonded": "C to 2 Mo; H to 1 Mo; C to 1 Mo; N to 4 Mo; O to 2 Mo"}, "top": {"eV_against_the_top_on_the_structures_mesh": 0.0, "parting_C1–H2_Å": 1.43, "forming_H2–O10_Å": 1.33, "bonded": "C to 1 Mo (×2); N to 4 Mo; O to 2 Mo"}, "after": {"eV_against_the_top_on_the_structures_mesh": -0.82, "parting_C1–H2_Å": 3.06, "forming_H2–O10_Å": 0.98, "bonded": "C to 3 Mo; C to 1 Mo; N to 4 Mo; O to 2 Mo"}}, "at_the_top": {"bonds_to_the_slab_Å": {"C1–Mo(s)": [2.16], "C4–Mo(s)": [2.33], "N9–Mo(s)": [2.05, 2.15, 2.19, 2.27], "O10–Mo(s)": [2.03, 2.05]}, "own_bonds_Å": {"C1–C4": 1.45, "C4–C5": 1.51, "C4–N9": 1.4}, "bader_charge_e": -2.25, "bader_charges_e": {"C1": -0.53, "C4": 0.24, "C5": 0.02, "N9": -1.3, "O10": -1.06}, "work_function_eV": {"clean": 4.27, "with_it": 4.06}, "d_band_centre_of_the_bonded_atoms_when_clean_eV": -0.16, "largest_move_of_a_slab_atom_Å": 0.18, "wavenumbers_cm-1": "1434i 119 164 176 187 270 318 331 396 448 492 515 548 605 753 862 965 984 1055 1113 1231 1239 1264 1347 1417 1431 2908 2919 2974 3011", "structure_Å": "C1 0.00 0.00 1.52; H2 -1.33 -0.51 1.41; H3 0.16 0.54 2.48; C4 0.54 -1.35 1.54; C5 0.82 -2.07 2.84; H6 1.33 -3.03 2.66; H7 -0.12 -2.27 3.38; H8 1.46 -1.45 3.50; N9 0.22 -2.10 0.41; O10 -2.34 -1.35 1.21; Mo(s) -0.97 1.27 0.06; Mo(s) 2.30 -1.55 0.03; Mo(s) -0.18 -1.14 -1.48; Mo(s) 0.70 -3.76 -0.69; Mo(s) -1.85 -2.97 0.10; Mo(s) -2.79 -0.62 -0.65"}}, "run_times": ["a search for a fragment's poses with the learned potential PET-MAD (93 atoms): 522 s on 16 vCPUs (AMD EPYC).", "a search for a step's saddles with the learned potential PET-MAD (94 atoms): 1,965 s on 16 vCPUs (Intel Xeon).", "rev-vdW-DF2 search for a saddle and its ends in our DFT code, with the learned potential PET-MAD choosing the steps, 2 runs (94 atoms): 678 to 1,139 s each on 16 vCPUs (AMD EPYC).", "rev-vdW-DF2 relaxation of a slab in our DFT code (84 atoms): 71 s on 16 vCPUs (Intel Xeon).", "rev-vdW-DF2 single point on a slab in our DFT code, with a search for lower electronic states, 3 runs (84 to 94 atoms): 73 to 885 s each on 16 vCPUs (AMD EPYC, Intel Xeon).", "r²SCAN+rVV10 single point on a slab in our DFT code, with a search for lower electronic states, 2 runs (84 to 94 atoms): 201 to 220 s each on 16 vCPUs (AMD EPYC).", "optB88-vdW single point on a slab in our DFT code, with a search for lower electronic states, 2 runs (84 to 94 atoms): 70 to 336 s each on 16 vCPUs (AMD EPYC, Intel Xeon).", "RPBE single point on a slab in our DFT code, with a search for lower electronic states, 2 runs (84 to 94 atoms): 80 to 209 s each on 16 vCPUs (AMD EPYC, Intel Xeon).", "searches for saddles and their ends with a learned potential, and not DFT (94 atoms): 24 s on one shared H100.", "rev-vdW-DF2 force constants of an adsorbate by finite differences in our DFT code, 2 runs (94 atoms): 966 to 1,664 s each on 16 vCPUs (Intel Xeon)."]}